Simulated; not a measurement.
{"film": "amorphous InGaZnO₄ (cooled at 3 K/ps)", "defect": "an oxygen vacancy", "method": "Plane-wave PAW DFT in VASP 6.6.1, with the potentials In_d, Ga_d_GW, Zn, O and H, at 450 eV, in a periodic amorphous cell of about 72 metal atoms, made self-consistent at the one k-point (¼, ¼, ¼). Each run begins with a rough one in PBEsol, which in a charged cell gives a BRMIX warning, as it starts from neutral atoms. Every run is a single point at a structure that r²SCAN relaxed in our DFT code, in a cell that a learned potential had quenched. A defect's structure is a minimum from a search about one site. It needn't be the lowest there, nor its charge the stable one. The cell has one defect for about 100 O, and a uniform background cancels any charge. Its O are matched to the perfect film's by the least movement, which also names any vacant site, and a distance from the defect is from the nearest of that site and its H. r²SCAN and LAK are meta-GGAs, and HSE06 is a screened hybrid. A hyperfine coupling, as ESR or ENDOR sees it, is between the cell's one unpaired electron and a nucleus, with the atoms at rest, scalar relativity and no spin–orbit coupling. It has an isotropic (Fermi contact) part and a dipolar one, and its principal values include both. The core's polarisation is included for O, and left out for the metals. The nuclear g-factors are 5.586 for ¹H, −0.758 for ¹⁷O, 1.231 for ¹¹⁵In, 1.344 for ⁶⁹Ga and 0.350 for ⁶⁷Zn, from PySCF's table. An atom's spin is that within its own sphere, so the atoms' spins add up to less than one, and H's small sphere holds only about 37% of a neutral H atom's. The spread is the share of the atoms over which the spin lies, by the participation ratio of their spins' sizes. The pattern's standard deviation is that in field of all the ESR lines together, resolved splittings included, from the couplings of all the cell's In, Ga and H, taken as those isotopes, over all directions, at a g of 2 and in a much greater field. It isn't one line's width, and where one nucleus gives most of it, ESR may see separate lines. In, Ga and Zn count as bonded to O within 2.65, 2.35 and 2.5 Å, and to H within 2.45, 2.2 and 2.25, and H to O within 1.3.", "film's_making": "The film is modelled by 8 cubic, periodic and stoichiometric cells of 168 atoms, with no surface and no hydrogen of their own. A learned potential cooled each from a melt, at 3 K/ps from 1,900 to 700 K, at no pressure. r²SCAN relaxed the cells to zero pressure, though a cube keeps a shear stress of about 1 GPa, and aged them: it put a vacancy (neutral, and +2) or a proton at each O, or a hydride beside each metal atom, relaxed, undid that and relaxed again, and kept any form that was over 0.04 eV lower with no O–O or metal–metal bond. A wider search can still find lower ones. A sputtered or ALD film isn't made so, and its structure may differ.", "known_errors": "Such a form is almost never the stable one, and many sites have none. Of about 2,100, 99% lay over the mean of the two neighbouring charges in HSE06, and a neutral H atom by 1.7 to 3.2 eV. In eight small radicals in r²SCAN, each element's largest principal values were on average within 3% of those of PySCF with all electrons. In another, whose spin lies in a p orbital of O, r²SCAN's isotropic part there was 50% too large, and HSE06's 4%. At a Zn with spin in its d shell, the core's term that is left out can exceed the isotropic coupling. In six defects' cells in r²SCAN, four k-points moved the largest isotropic coupling by at most 3%, though in three the gap closed, so a larger cell, which wasn't tried, might not hold the electron so. LAK's and HSE06's values are at r²SCAN's structure, and would differ at their own. No second code has repeated a film.", "lab_check": "Against the largest principal values at ten nuclei, of interstitial Zn in ZnSe, H in CaF₂, muonium in MgO and the radicals ZnH, GaO and InO, HSE06's median miss was 5%, with eight within 30%, which passes our bars of 15% and three quarters. r²SCAN's was 5%, and LAK's 6%. But the only Ga and In among them, in GaO and InO, were 46 and 68% too small in HSE06, 30 and 44% in r²SCAN, and 10 and 12% in LAK. We found no measured coupling of a vacancy, or in a film.", "series": "Hyperfine couplings: oxygen vacancies in amorphous InGaZnO₄ (cooled at 3 K/ps)", "cell": {"name": "cell 5, site 91", "atoms_with_no_defect": "In24 Ga24 Zn24 O96", "side_Å": 12.88, "film's_density_g/cm³": 5.88}, "charge": "+1", "metals_about_the_vacant_site_in_the_perfect_film": "InGaZn", "atoms_within_4_Å_of_the_defect_or_described_below,_by_their_numbers_in_this_cell,_xyz_in_Å": "the vacant site: 0.00 0.00 0.00; O 141: -1.39 0.46 -0.78; In 12: 0.53 1.37 -1.01; Ga 33: -1.89 -1.00 0.24; Zn 49: 0.65 1.07 1.79; O 159: -0.93 -2.48 0.67; O 145: -0.72 2.34 1.20; Zn 57: 0.91 -1.83 1.93; O 105: 2.03 0.15 -2.06; O 123: -0.03 -0.32 2.91; Ga 42: 2.04 -1.63 -1.53; O 147: 0.36 -2.10 -2.24; O 82: 1.73 -2.75 -0.06; Zn 53: -2.60 1.72 0.97; O 166: -2.81 -0.21 1.67; O 104: 0.06 2.39 -2.76; O 138: 2.47 2.57 -0.80; Zn 59: -2.86 -0.04 -2.31; O 139: 2.39 1.80 2.14; O 125: -3.32 -1.35 -0.95; O 84: 3.85 -0.22 -0.06; Ga 37: -0.35 -1.24 -3.68; In 11: -0.08 -3.78 -1.02; In 7: -2.06 -0.05 3.67; In 14: 2.93 3.69 1.10", "about_this_form": ["In r²SCAN this form's highest filled level lies over the conduction edge or within 0.6 eV of it, so in a larger cell the band may take its electrons."], "electrons": "one more than O²⁻, OH⁻, H⁻ and H₂ need", "spin's_spread": {"r²SCAN": 0.072, "LAK": 0.063, "HSE06": 0.051}, "atom_with_the_most_spin_in_its_sphere": {"r²SCAN": "In 12", "LAK": "In 12", "HSE06": "In 12"}, "nuclei,_which_are_any_H_and_the_atoms_with_the_most_spin_or_contact_density": [{"nucleus": "¹¹⁵In of atom 12", "neighbours": "O at 2.08, 2.14, 2.21 and 2.29 Å; nearest metal Zn at 2.81 Å", "from_the_defect_Å": 1.78, "in_the_perfect_film": "O at 2.05, 2.12, 2.18, 2.18 and 2.35 Å; nearest metal Zn at 2.90 Å", "moved_from_there_Å": 0.82, "spin_in_s,_p_and_d": {"r²SCAN": "0.095 0.040 0.007", "LAK": "0.104 0.047 0.005", "HSE06": "0.120 0.044 0.009"}, "isotropic_coupling_MHz": {"r²SCAN": 2983, "LAK": 2990, "HSE06": 3432}, "principal_values_MHz": {"r²SCAN": [2936, 2940, 3072], "LAK": [2936, 2940, 3095], "HSE06": [3378, 3382, 3538]}}, {"nucleus": "⁶⁷Zn of atom 49", "neighbours": "O at 1.91, 1.92 and 1.96 Å; nearest metal In at 2.81 Å", "from_the_defect_Å": 2.18, "in_the_perfect_film": "O at 1.92, 1.93, 2.02 and 2.06 Å; nearest metal Zn at 2.85 Å", "moved_from_there_Å": 0.16, "spin_in_s,_p_and_d": {"r²SCAN": "0.027 0.030 0.013", "LAK": "0.029 0.033 0.012", "HSE06": "0.030 0.033 0.012"}, "isotropic_coupling_MHz": {"r²SCAN": 125, "LAK": 127, "HSE06": 130}, "principal_values_MHz": {"r²SCAN": [117, 119, 139], "LAK": [118, 120, 143], "HSE06": [122, 123, 145]}}, {"nucleus": "¹⁷O of atom 141", "neighbours_(and_how_many_O_each_metal_has)": "Ga at 1.85 Å (4 O), In at 2.14 Å (4 O), Zn at 2.17 Å (4 O), Zn at 2.48 Å (5 O)", "from_the_defect_Å": 1.66, "in_the_perfect_film": "Zn at 2.00 Å (5 O), Zn at 2.02 Å (5 O), Zn at 2.05 Å (4 O), In at 2.18 Å (5 O)", "moved_from_there_Å": 1.63, "spin_in_s,_p_and_d": {"r²SCAN": "0.008 0.062 0.000", "LAK": "0.009 0.065 0.000", "HSE06": "0.010 0.063 0.000"}, "isotropic_coupling_MHz": {"r²SCAN": -77, "LAK": -79, "HSE06": -86}, "principal_values_MHz": {"r²SCAN": [-65, -65, -101], "LAK": [-67, -68, -102], "HSE06": [-73, -73, -111]}}, {"nucleus": "¹⁷O of atom 145", "neighbours_(and_how_many_O_each_metal_has)": "Ga at 1.85 Å (4 O), Zn at 1.96 Å (3 O), Zn at 1.99 Å (5 O)", "from_the_defect_Å": 2.73, "in_the_perfect_film": "Ga at 1.84 Å (4 O), Zn at 2.02 Å (4 O), In at 2.18 Å (5 O), Zn at 2.20 Å (5 O)", "moved_from_there_Å": 0.11, "spin_in_s,_p_and_d": {"r²SCAN": "0.009 0.040 0.000", "LAK": "0.009 0.043 0.000", "HSE06": "0.010 0.042 0.000"}, "isotropic_coupling_MHz": {"r²SCAN": -80, "LAK": -84, "HSE06": -88}, "principal_values_MHz": {"r²SCAN": [-72, -73, -96], "LAK": [-76, -77, -100], "HSE06": [-79, -79, -106]}}, {"nucleus": "¹¹⁵In of atom 7", "neighbours": "O at 2.07, 2.10, 2.14, 2.19 and 2.27 Å; nearest metal Zn at 3.02 Å", "from_the_defect_Å": 4.21, "in_the_perfect_film": "O at 2.06, 2.09, 2.15, 2.16 and 2.31 Å; nearest metal Zn at 3.02 Å", "moved_from_there_Å": 0.04, "spin_in_s,_p_and_d": {"r²SCAN": "0.005 0.001 0.000", "LAK": "0.004 0.001 0.000", "HSE06": "0.004 0.001 0.000"}, "isotropic_coupling_MHz": {"r²SCAN": 158, "LAK": 123, "HSE06": 126}, "principal_values_MHz": {"r²SCAN": [157, 157, 159], "LAK": [122, 122, 125], "HSE06": [125, 125, 128]}}, {"nucleus": "¹¹⁵In of atom 14", "neighbours": "O at 2.08, 2.11, 2.21, 2.22, 2.26 and 2.58 Å; nearest metal Ga at 3.06 Å", "from_the_defect_Å": 4.84, "in_the_perfect_film": "O at 2.09, 2.12, 2.22, 2.23, 2.24 and 2.34 Å; nearest metal Ga at 3.06 Å", "moved_from_there_Å": 0.13, "spin_in_s,_p_and_d": {"r²SCAN": "0.003 0.000 0.000", "LAK": "0.002 0.000 0.000", "HSE06": "0.003 0.000 0.000"}, "isotropic_coupling_MHz": {"r²SCAN": 92.3, "LAK": 68.6, "HSE06": 75.3}, "principal_values_MHz": {"r²SCAN": [91.5, 92.0, 93.3], "LAK": [67.8, 68.4, 69.5], "HSE06": [74.5, 75.0, 76.5]}}], "ESR_pattern's_standard_deviation_mT": {"whole": {"r²SCAN": 307.2, "LAK": 307.5, "HSE06": 352.8}, "without_the_nucleus_that_adds_most": {"r²SCAN": 25.8, "LAK": 19.3, "HSE06": 18.8}}, "run_times": ["r²SCAN single point with spin, and hyperfine couplings, in VASP (167 atoms): 2,948 s on 16 vCPUs (AMD EPYC).", "LAK single point with spin, and hyperfine couplings, in VASP (167 atoms): 2,169 s on 16 vCPUs (AMD EPYC).", "HSE06 single point with spin, and hyperfine couplings, in VASP (167 atoms): 3,520 s on 32 vCPUs (Intel Xeon)."]}